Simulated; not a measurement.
{"formula": "Sn3GeSe4", "space_group": "Pm", "property": "Raman spectrum", "method": {"name": "harmonic modes at Γ, from force constants by displacements in r²SCAN+rVV10, and Born charges and Raman tensors by perturbation theory in r²SCAN, with Placzek's formula for a powder's areas at 532 nm and 300 K, off resonance", "program": "The DFT code, with our own scripts for the modes, their symmetries and their areas", "known_error": "In our tests on 40 insulators, half of 110 measured Raman lines were met within 1.4%, and nine in ten within 7%; the line of largest area was the one that is measured strongest in 8 of 10 crystals (whose spectra we took from memory), and no efficiency was set against a measured one."}, "notes": ["Strongest means of largest area. Widths aren't calculated, and a narrow line may stand taller.", "Only a few kinds of bond are examined in naming a mode's motion, so it may also stretch others.", "Stability away from Γ wasn't calculated.", "The values leave out spin–orbit coupling."], "caution": "Some of these results are doubtful; see the notes after them.", "values": {"lines_allowed_by_symmetry": 21, "strongest_line_cm-1": 134, "strongest_line_percent_of_area": 13, "strongest_line_efficiency_1e-9_per_cm_per_sr": 20000, "total_efficiency_1e-9_per_cm_per_sr": 150000, "lines": [{"frequency_cm-1": 35, "symmetry": "A″", "area_percent_of_strongest": null, "kinetic_energy_and_motion": "Sn 50%, Se 39%"}, {"frequency_cm-1": 36, "symmetry": "A′", "area_percent_of_strongest": null, "kinetic_energy_and_motion": "Sn 57%, Se 34%"}, {"frequency_cm-1": 55, "symmetry": "A″", "area_percent_of_strongest": 16, "kinetic_energy_and_motion": "Sn 76%, Se 22%"}, {"frequency_cm-1": 55, "symmetry": "A′", "area_percent_of_strongest": 17, "kinetic_energy_and_motion": "Sn 44%, Se 39%, Ge 17%"}, {"frequency_cm-1": 65, "symmetry": "A″", "area_percent_of_strongest": 50, "kinetic_energy_and_motion": "Sn 44%, Ge 32%, Se 24%"}, {"frequency_cm-1": 65, "symmetry": "A′", "area_percent_of_strongest": 9, "kinetic_energy_and_motion": "Sn 64%, Se 29%"}, {"frequency_cm-1": 71, "symmetry": "A′", "area_percent_of_strongest": 85, "kinetic_energy_and_motion": "Sn 63%, Se 35%"}, {"frequency_cm-1": 80, "symmetry": "A′", "area_percent_of_strongest": 12, "kinetic_energy_and_motion": "Se 43%, Sn 37%, Ge 20%"}, {"frequency_cm-1": 85, "symmetry": "A′", "area_percent_of_strongest": 9, "kinetic_energy_and_motion": "Sn 42%, Se 37%, Ge 21%"}, {"frequency_cm-1": 125, "symmetry": "A″", "area_percent_of_strongest": 58, "kinetic_energy_and_motion": "Se 60%, Sn 36%"}, {"frequency_cm-1": 134, "symmetry": "A″", "area_percent_of_strongest": 100, "kinetic_energy_and_motion": "Se 54%, Ge 35%; stretches Ge–Se"}, {"frequency_cm-1": 137, "symmetry": "A′", "area_percent_of_strongest": 74, "kinetic_energy_and_motion": "Se 67%, Sn 31%"}, {"frequency_cm-1": 140, "symmetry": "A″", "area_percent_of_strongest": 6, "kinetic_energy_and_motion": "Se 79%, Sn 20%"}, {"frequency_cm-1": 146, "symmetry": "A″", "area_percent_of_strongest": 8, "kinetic_energy_and_motion": "Se 80%, Sn 16%"}, {"frequency_cm-1": 149, "symmetry": "A′", "area_percent_of_strongest": 70, "kinetic_energy_and_motion": "Sn 50%, Se 48%"}, {"frequency_cm-1": 152, "symmetry": "A′", "area_percent_of_strongest": 38, "kinetic_energy_and_motion": "Se 72%, Sn 28%"}, {"frequency_cm-1": 160, "symmetry": "A′", "area_percent_of_strongest": 81, "kinetic_energy_and_motion": "Se 67%, Sn 30%"}, {"frequency_cm-1": 163, "symmetry": "A′", "area_percent_of_strongest": 35, "kinetic_energy_and_motion": "Se 78%, Sn 21%"}, {"frequency_cm-1": 170, "symmetry": "A′", "area_percent_of_strongest": 73, "kinetic_energy_and_motion": "Se 62%, Sn 21%, Ge 17%"}, {"frequency_cm-1": 187, "symmetry": "A′", "area_percent_of_strongest": 8, "kinetic_energy_and_motion": "Se 52%, Ge 43%; stretches Ge–Se"}, {"frequency_cm-1": 210, "symmetry": "A′", "area_percent_of_strongest": 12, "kinetic_energy_and_motion": "Se 53%, Ge 37%; stretches Ge–Se"}], "optical_modes_by_where_symmetry_allows_them": {"Raman and infrared": "14A′ + 7A″"}, "mean_electronic_permittivity": 14.7}, "structure": {"cell": {"a": 4.579, "b": 4.039, "c": 11.367, "beta": 90.19}, "sites": [["Sn", "1a", 0, 0, 0], ["Sn", "1a", 0.2706, 0, 0.4906], ["Sn", "1b", 0.4959, 0.5, 0.7297], ["Ge", "1b", 0.7556, 0.5, 0.2351], ["Se", "1a", 0.3972, 0, 0.2528], ["Se", "1a", 0.8991, 0, 0.7574], ["Se", "1b", 0.4025, 0.5, 0.9668], ["Se", "1b", 0.8691, 0.5, 0.4547]], "relaxed_in": "r²SCAN+rVV10", "starting_structure": "a calculated one from the Open Quantum Materials Database"}, "ground_state": {"method": "r²SCAN+rVV10", "program": "dft", "energy_above_hull_meV_per_atom": 14, "magnetic_order": "none"}, "notes_on_the_results": {"notes": ["Its lines under 50 cm⁻¹ aren't counted among the strongest, in the shares or in the efficiencies. They lie close to the laser's own line, and their areas go nearly as the inverse square of an unsure frequency. As calculated, and in percent of the strongest line above 50 cm⁻¹, those areas are 35 at 35 and 84 at 36 cm⁻¹.", "The line at 71 cm⁻¹ is 85% as strong as the strongest, so a small error could make them change places.", "In the vibration at 134 cm⁻¹, with the largest move of an atom taken as 0.1 Å, the first-order changes of length include −0.15 to +0.15 Å for Ge–Se (2.55 to 2.61 Å long, and changing most at 2.61) and −0.07 to +0.07 Å for Sn–Se (2.73 to 2.79 Å long, and changing most at 2.76).", "For the three strongest lines above 50 cm⁻¹, the sites with at least 15% of the kinetic energy are: Ge (35%) and Se1 (34%) in the A″ line at 134 cm⁻¹; Sn3 (31%), Sn1 (25%) and Se3 (20%) in the A′ line at 71 cm⁻¹; Se3 (28%), Se4 (22%) and Se2 (16%) in the A′ line at 160 cm⁻¹. An element's sites are numbered in the structure's order.", "With a least direct gap of only 1.18 eV in r²SCAN+rVV10, the Raman strengths are rough, and in our test a gap of 1.2 eV gave ZnO the wrong strongest line. They grow fast as a gap narrows, so any error in the gap shows in them, and a laser of 2.33 eV that is near the real gap, or above it, gives other strengths, by resonance.", "Polar modes are given at their transverse frequencies, with only the Raman area that is scattered within about 15 cm⁻¹ of those. Their longitudinal and oblique waves scatter at other frequencies, up to 217 cm⁻¹, and are left out of the lines, the total and the shares.", "The remaining notes are on the crystal's structure and ground state.", "At its size, the gap in r²SCAN+rVV10 is typically 20 to 40% too narrow, by our tests, and can be under half the real one."]}, "run_times": {"this_property": ["r²SCAN+rVV10 finite-difference Γ-point phonons with their ground state (8 atoms, 100 k-points): 87 s on 16 vCPUs (AMD EPYC).", "r²SCAN DFPT permittivity and Born charges with their ground state (8 atoms, 100 k-points, 840-point k-mesh for the density and further k-points of its own for the field's response): 3.2 min on 16 vCPUs (AMD EPYC).", "r²SCAN DFPT Raman tensors and χ⁽²⁾ with their ground state (8 atoms, 60 k-points, 1,344-point k-mesh for the density and further k-points of its own for the field's response): 61 min on 16 vCPUs (Intel Xeon).", "Together these used 18 vCPU-hours."]}}